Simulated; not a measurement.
{"formula": "Y3IrO7", "space_group": "P2_1/m", "property": "band gap and magnetic moments under pressure", "method": {"name": "r²SCAN, from cells of slightly less and more volume with the shape and atoms relaxed, at 0 K", "program": "dft", "known_error": "In our tests of r²SCAN on nine mostly stiff crystals without moments, the gap's dE/d ln V was on average 1.0 eV from the measured one and its dE/dP 7 meV per GPa, though a soft crystal's error per GPa can be many times that, and those tests say nothing of a magnet's slopes."}, "notes": ["The slopes leave out spin–orbit coupling, which can change them.", "The remaining notes are on the crystal's structure and ground state.", "The magnetic orders were compared without spin–orbit coupling, which is strong on Ir, and can change which is lowest.", "r²SCAN can choose the wrong magnetic order, or give one to a crystal that really has none."], "caution": "The crystal's structure or ground state is in some doubt; see the notes after the results.", "structure": {"cell": {"a": 6.305, "b": 7.321, "c": 6.462, "beta": 109.96}, "sites": [["Y", "2a", 0, 0, 0], ["Y", "2e", 0.0705, 0.25, 0.5172], ["Y", "2e", 0.5177, 0.25, 0.0634], ["Ir", "2d", 0.5, 0, 0.5], ["O", "2e", 0.1476, 0.25, 0.8774], ["O", "2e", 0.4067, 0.25, 0.3967], ["O", "2e", 0.8949, 0.25, 0.1601], ["O", "4f", 0.1892, 0.5393, 0.4572], ["O", "4f", 0.4221, 0.535, 0.1746]], "relaxed_in": "r²SCAN", "starting_structure": "a guess, made by putting other elements into another crystal's structure, and relaxing or resizing it with learned potentials"}, "values": {"gap_slope_with_pressure_meV_per_GPa": -10.1, "gap_slope_with_log_volume_eV": 1.54, "least_direct_gap_slope_with_log_volume_eV": 1.63, "log_moment_slope_with_log_volume": 0.2, "hydrostatic_bulk_modulus_GPa": 151}, "ground_state": {"method": "r²SCAN", "program": "dft", "energy_above_hull_meV_per_atom": 11, "band_gap_eV": 0.46, "band_gap_with_spin_orbit_eV": 0.5, "magnetic_order": "antiferromagnetic"}, "notes_on_the_results": {"notes": ["With 2% less and more volume (steps of 0.02 in ln V), and the shape and atoms relaxed, in the same magnetic order, the pressure changes by +3.12 and −2.93 GPa, which is a bulk modulus of 151 GPa. Each 1% of volume changes a by 0.24%, b by 0.31% and c by 0.32%, and the angles too.", "The r²SCAN gap changes by −30 meV when squeezed and by +31 meV when stretched, so dE/d ln V is 1.54 eV and dE/dP is −10.1 meV per GPa.", "The least direct gap changes by −32 meV when squeezed and by +33 meV when stretched, so its dE/d ln V is 1.63 eV and its dE/dP is −10.7 meV per GPa.", "The integral of the spin density's size, which is 0.17 μB per atom, changes by −0.41% when squeezed and by +0.39% when stretched, so d ln m/d ln V is 0.20.", "The remaining notes are on the crystal's structure and ground state.", "The crystal's relaxation began in space group Cmcm with 22 atoms in the primitive cell, and didn't keep that symmetry.", "The crystal lies 11 meV per atom above another structure of this formula, one from Alexandria in space group Cmcm.", "Against the structure on which the magnetic orders were first compared, the lowest one's relaxation strains the crystal by up to 1.5% and shifts atoms by up to 0.13 Å.", "Without a U, the gap in r²SCAN of a compound with moments on an open d shell can be several times too narrow.", "By the formula's charges, its Ir has four 5d electrons, and in an octahedron spin–orbit coupling usually leaves such an ion with no moment (J = 0). So the real crystal may well have no moments on Ir, and no order of them. In our tests K₂OsBr₆ and Ba₂YIrO₆ kept their moments even with the coupling, though both are really non-magnetic (Warzanowski et al., doi:10.1103/PhysRevB.108.125120, 2023; and Hammerath et al., arXiv:1707.06027, 2017)."]}, "run_times": {"this_property": ["r²SCAN relaxation in a fixed cell, 7 runs (44 atoms, 72 k-points, spin-polarised): from 92 s (4 steps) to 2.6 min (6 steps) on 16 vCPUs (AMD EPYC), summing to 15 min.", "r²SCAN single point with band energies, 3 runs (44 atoms, 72 k-points, bands at 42 k-points, spin-polarised): 58 to 79 s each on 16 vCPUs (AMD EPYC), summing to 3.5 min.", "Together these used 4.9 vCPU-hours."]}}